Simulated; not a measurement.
{"formula": "NH4InCl4", "space_group": "I4_1/a", "property": "effective masses", "method": {"name": "r²SCAN+rVV10 without spin–orbit coupling or phonons, as the bare bands' conductivity masses, averaged over each edge's carriers at 300 K", "program": "The DFT code and BoltzTraP2 26.3.1"}, "notes": ["A carrier's mass is the harmonic mean over directions.", "The distance to the next band is the least at one k-point, among the states within 0.1 eV of the edge.", "Spin–orbit coupling on its heavy atoms can change the masses markedly.", "Spin–orbit coupling splits a degenerate valence top, and can make the holes' density-of-states mass lighter.", "The remaining notes are on the crystal's structure and ground state.", "In a crystal of molecules, the gap in r²SCAN+rVV10 was typically 35 to 45% narrower than by G₀W₀ in our tests."], "caution": "Some of these results are doubtful; see the notes after them.", "values": {"electron_mass_mₑ": 0.63, "electron_masses_by_direction_mₑ": {"in the ab plane": 0.62, "along c": 0.65}, "electron_density_of_states_mass_mₑ": 0.6, "effective_density_of_conduction_states_at_300_K_per_cm3": 1.2e+19, "conduction_bottom_at": "Γ", "distance_to_the_next_conduction_band_eV": 0.92, "hole_mass_mₑ": 10, "hole_masses_by_direction_mₑ": {"in the ab plane": 9.8, "along c": 12}, "hole_density_of_states_mass_mₑ": 20, "effective_density_of_valence_states_at_300_K_per_cm3": 2.3e+21, "valence_top_at": "Γ", "distance_to_the_next_valence_band_eV": 0.0}, "structure": {"origin_choice": 2, "cell": {"a": 6.992, "c": 14.879}, "sites": [["N", "4a", 0, 0.25, 0.125], ["H", "16f", -0.0433, 0.1388, 0.1651], ["In", "4b", 0, 0.25, 0.625], ["Cl", "16f", 0.1684, 0.0155, 0.7105]], "relaxed_in": "r²SCAN+rVV10", "starting_structure": "a calculated one from the Materials Project"}, "ground_state": {"method": "r²SCAN+rVV10", "program": "dft", "energy_above_hull_meV_per_atom": 8, "magnetic_order": "none"}, "notes_on_the_results": {"notes": ["Two bands meet at the valence top, to within 5 meV."], "on_the_method": {"known_error": "We have no test on crystals of molecules or on bands as narrow as its holes', whose masses depend strongly on the functional, and whose real carriers often hop as small polarons."}}, "run_times": {"this_property": ["r²SCAN+rVV10 single point with band energies, 5 runs (20 atoms, 32 k-points): from 7 s (bands at 26 k-points) to 16 s (bands at 320 k-points) on 16 vCPUs (AMD EPYC), summing to 65 s.", "r²SCAN+rVV10 single point with band energies (20 atoms, 32 k-points, bands at 1 k-point): 10 s on 4 vCPUs (AMD EPYC).", "BoltzTraP2, band interpolation and Boltzmann transport (20 atoms, 8 bands, 286 irreducible k-points): 4 s on 4 vCPUs (Intel Xeon).", "Together these used 18 vCPU-minutes."]}}